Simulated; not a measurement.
{"formula": "Ba3Rh4Ge4", "space_group": "I-43m", "property": "Bader charges", "method": {"name": "r²SCAN, with Bader's analysis of the density", "program": "our DFT code", "known_error": "In our tests on over 100 crystals, our DFT code's and VASP's mean charges of an element differed by 0.01 e in the median, and by about 0.3 e at most, in perchlorates, where our DFT code's match a calculation with all the electrons."}, "notes": ["A Bader charge is not an oxidation state: in a salt it's usually smaller, and in an alloy it also counts how the atoms share the space.", "Our own script averages the atoms' charges, and gives any maximum of the density on a bond between two like atoms of a non-metal or metalloid to those atoms.", "Electrons between the atoms, as in an electride, count as an atom's unless the density has a maximum there."], "values": {"mean_charges_e": {"Ba": 1.21, "Rh": -0.66, "Ge": -0.25}, "mean_basin_volumes_Å3": {"Ba": 25.3, "Rh": 20.7, "Ge": 21.4}}, "structure": {"cell": {"a": 7.877}, "sites": [["Ba", "6b", 0, 0.5, 0.5], ["Rh", "8c", 0.1302, 0.1302, 0.1302], ["Ge", "8c", 0.3145, 0.3145, 0.3145]], "relaxed_in": "r²SCAN", "starting_structure": "a calculated one from the Alexandria database"}, "ground_state": {"method": "r²SCAN", "program": "our DFT code", "energy_above_hull_meV_per_atom": 98, "magnetic_order": "none"}, "run_times": {"this_property": ["Our DFT code, r²SCAN single point with Bader charges (11 atoms, 8×8×8 k-mesh): 37 s on 4 vCPUs (Intel Xeon)."]}}